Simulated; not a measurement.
{"series": "Core levels of the products of the adsorption of fluorinating gases on bare MgO(100)", "what_changes": "the gas", "about": "These values are gathered from the members' own records, and the series may have further members that aren't given here. A pair of members is compared in the methods that have both. The methods disagree on it if two put it in opposite orders, each by more than any stated margin, and it's otherwise too close to tell if one is within that margin. Signs are counted likewise. A percentage is null where the mean size is within the margin. Agreement between methods doesn't show that they're right.", "quantities": [{"quantity": "F 1s binding energy from the clean face's vacuum level, in eV", "methods_and_checks": ["Plane-wave PAW DFT in VASP 6.6.1, as the difference of total energies with and without a core hole, corrected on a surface for the hole's periodic images. Each functional takes the same structure, which r²SCAN+rVV10 in our DFT code relaxed, mostly from a learned potential's proposal. Each element's binding energies are tied to one measured line, so the functionals' agreement on their size shows little, and it's their changes between members that test them. The runs have a frozen core, and on our test molecules r²SCAN's 2p shifts of Al, Si, P and S were on average 6 to 7% larger than all-electron PySCF's, by up to 0.6 eV, and some metals' were off by as large a share or more. A small shift whose initial- and final-state parts nearly cancel can be off by a larger one. A member with unlike atoms of an element gives the sort that its note names. Unless the quantity names an element, that atom can be of another element from one member to the next, as the one that binds comes first. Outside metals each face has its own zero, its vacuum level, so a change of binding energy between faces includes that of their potentials, and spectra wouldn't show it as it stands. Members can differ in their site and coverage, and their own records have the known errors."], "members": [{"member": "HF", "note": "1s of F, bonded to Mg of the surface; its sort is unchecked against measurements", "r²SCAN": 687.92, "HSE06": 687.76, "PBEsol": 688.03}, {"member": "F2", "note": "1s of F, bonded to 4 Mg of the surface; its sort is unchecked against measurements", "r²SCAN": 689.83, "HSE06": 689.6, "PBEsol": 689.8}, {"member": "NF3", "note": "1s of F in FN, bonded to N, and to Mg of the surface; its own record has a doubt; its sort is unchecked against measurements. Its energy was slow to settle, probably as electrons drifted into a level that the hole pulls down, so every functional's value may include some or all of that transfer.", "r²SCAN": 689.48, "HSE06": 689.54, "PBEsol": 689.47}, {"member": "XeF2", "note": "1s of F, bonded to 3 Mg of the surface; its sort is unchecked against measurements", "r²SCAN": 689.44, "HSE06": 689.23, "PBEsol": 689.41}], "agreement": {"margin": 0.1, "all methods": {"on_each_member's_sign": {"agree": 4, "disagree": 0}, "on_each_pair's_order": {"agree": 4, "disagree": 0, "too_close_to_tell": 2}}, "HSE06 against r²SCAN": {"on_each_member's_sign": {"agree": 4, "disagree": 0}, "on_each_pair's_order": {"agree": 4, "disagree": 0, "too_close_to_tell": 2}, "mean_difference": -0.135, "mean_absolute_difference_as_percent_of_the_mean_size": 0.0, "mean_absolute_difference_in_changes_between_members_as_percent_of_their_mean_size": 15.9}, "PBEsol against r²SCAN": {"on_each_member's_sign": {"agree": 4, "disagree": 0}, "on_each_pair's_order": {"agree": 5, "disagree": 0, "too_close_to_tell": 1}, "mean_difference": 0.01, "mean_absolute_difference_as_percent_of_the_mean_size": 0.0, "mean_absolute_difference_in_changes_between_members_as_percent_of_their_mean_size": 7.6}}}, {"quantity": "shift of the named atom's line from the free molecule's, in eV", "methods_and_checks": ["Plane-wave PAW DFT in VASP 6.6.1, as the difference of total energies with and without a core hole, corrected on a surface for the hole's periodic images. Each functional takes the same structure, which r²SCAN+rVV10 in our DFT code relaxed, mostly from a learned potential's proposal. Each element's binding energies are tied to one measured line, so the functionals' agreement on their size shows little, and it's their changes between members that test them. The runs have a frozen core, and on our test molecules r²SCAN's 2p shifts of Al, Si, P and S were on average 6 to 7% larger than all-electron PySCF's, by up to 0.6 eV, and some metals' were off by as large a share or more. A small shift whose initial- and final-state parts nearly cancel can be off by a larger one. A member with unlike atoms of an element gives the sort that its note names. Unless the quantity names an element, that atom can be of another element from one member to the next, as the one that binds comes first. Outside metals each face has its own zero, its vacuum level, so a change of binding energy between faces includes that of their potentials, and spectra wouldn't show it as it stands. Members can differ in their site and coverage, and their own records have the known errors."], "members": [{"member": "HF", "note": "1s of F, bonded to Mg of the surface; counted from free HF's F bonded to H; its sort is unchecked against measurements", "r²SCAN": -6.39, "HSE06": -6.55, "PBEsol": -6.28}, {"member": "F2", "note": "1s of F, bonded to 4 Mg of the surface; counted from free F2's F bonded to F; its sort is unchecked against measurements", "r²SCAN": -6.91, "HSE06": -7.13, "PBEsol": -7.04}, {"member": "NF3", "note": "1s of F in FN, bonded to N, and to Mg of the surface; counted from free NF3's F bonded to N; its own record has a doubt; its sort is unchecked against measurements. Its energy was slow to settle, probably as electrons drifted into a level that the hole pulls down, so every functional's value may include some or all of that transfer.", "r²SCAN": -5.31, "HSE06": -5.31, "PBEsol": -5.3}, {"member": "XeF2", "note": "1s of F, bonded to 3 Mg of the surface; counted from free XeF2's F bonded to Xe; its sort is unchecked against measurements", "r²SCAN": -1.91, "HSE06": -1.99, "PBEsol": -2.05}], "agreement": {"margin": 0.1, "all methods": {"on_each_member's_sign": {"agree": 4, "disagree": 0}, "on_each_pair's_order": {"agree": 6, "disagree": 0}}, "HSE06 against r²SCAN": {"on_each_member's_sign": {"agree": 4, "disagree": 0}, "on_each_pair's_order": {"agree": 6, "disagree": 0}, "mean_difference": -0.115, "mean_absolute_difference_as_percent_of_the_mean_size": 2.2, "mean_absolute_difference_in_changes_between_members_as_percent_of_their_mean_size": 4.6}, "PBEsol against r²SCAN": {"on_each_member's_sign": {"agree": 4, "disagree": 0}, "on_each_pair's_order": {"agree": 6, "disagree": 0}, "mean_difference": -0.0375, "mean_absolute_difference_as_percent_of_the_mean_size": 1.9, "mean_absolute_difference_in_changes_between_members_as_percent_of_their_mean_size": 5.5}}}, {"quantity": "shift from the substrate's own line, of a surface atom that the species has changed, in eV", "methods_and_checks": ["Plane-wave PAW DFT in VASP 6.6.1, as the difference of total energies with and without a core hole, corrected on a surface for the hole's periodic images. Each functional takes the same structure, which r²SCAN+rVV10 in our DFT code relaxed, mostly from a learned potential's proposal. Each element's binding energies are tied to one measured line, so the functionals' agreement on their size shows little, and it's their changes between members that test them. The runs have a frozen core, and on our test molecules r²SCAN's 2p shifts of Al, Si, P and S were on average 6 to 7% larger than all-electron PySCF's, by up to 0.6 eV, and some metals' were off by as large a share or more. A small shift whose initial- and final-state parts nearly cancel can be off by a larger one. A member with unlike atoms of an element gives the sort that its note names. Unless the quantity names an element, that atom can be of another element from one member to the next, as the one that binds comes first. Outside metals each face has its own zero, its vacuum level, so a change of binding energy between faces includes that of their potentials, and spectra wouldn't show it as it stands. Members can differ in their site and coverage, and their own records have the known errors."], "members": [{"member": "HF", "note": "2p3/2 of surface Mg bonded to 5 O, and to F of the species; its sort is unchecked against measurements", "r²SCAN": 0.61, "HSE06": 0.66, "PBEsol": 0.61}, {"member": "F2", "note": "2p3/2 of surface Mg bonded to 4 O, and to 2 F of the species; its sort is unchecked against measurements", "r²SCAN": 0.99, "HSE06": 1.06, "PBEsol": 0.97}, {"member": "NF3", "note": "2p3/2 of surface Mg bonded to 5 O, and to F of the species; the mean of 2 at 0.56 and 1 at 0.99 in r²SCAN; its sort is unchecked against measurements", "r²SCAN": 0.7, "HSE06": 0.77, "PBEsol": 0.7}, {"member": "XeF2", "note": "2p3/2 of surface Mg bonded to 3 O, and to F of the species; its sort is unchecked against measurements", "r²SCAN": 1.23, "HSE06": 1.34, "PBEsol": 1.21}], "agreement": {"margin": 0.1, "all methods": {"on_each_member's_sign": {"agree": 4, "disagree": 0}, "on_each_pair's_order": {"agree": 5, "disagree": 0, "too_close_to_tell": 1}}, "HSE06 against r²SCAN": {"on_each_member's_sign": {"agree": 4, "disagree": 0}, "on_each_pair's_order": {"agree": 5, "disagree": 0, "too_close_to_tell": 1}, "mean_difference": 0.075, "mean_absolute_difference_as_percent_of_the_mean_size": 8.5, "mean_absolute_difference_in_changes_between_members_as_percent_of_their_mean_size": 8.4}, "PBEsol against r²SCAN": {"on_each_member's_sign": {"agree": 4, "disagree": 0}, "on_each_pair's_order": {"agree": 5, "disagree": 0, "too_close_to_tell": 1}, "mean_difference": -0.01, "mean_absolute_difference_as_percent_of_the_mean_size": 1.1, "mean_absolute_difference_in_changes_between_members_as_percent_of_their_mean_size": 3.7}}}]}